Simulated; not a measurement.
{"formula": "SrAuZn2Ga", "space_group": "Imm2", "property": "relaxed structure and formation energy", "method": {"name": "r²SCAN", "program": "dft", "known_error": "On alloys and other crystals with few anions or none in our tests, it missed measured formation enthalpies by 0.05 eV per atom and volumes by 1.5% on average. Its competing phases and elements may have used any of our builds. Put on one zero, their energies agreed within 0.13 meV per atom in nine of ten, but about one magnetic run in fifty ended in another state."}, "notes": ["A learned potential took the relaxation's first steps, and DFT finished it. No distortion of lower symmetry was looked for, except any that an order of spins or orbitals brings, so the crystal may be unstable against one.", "The values with spin–orbit coupling rest on a further run, with no atom moved. All the others leave it out.", "The hull is built from a list of measured and predicted phases of these elements, in the same method. Most of those were relaxed by a learned potential and then loosely by DFT, which in a few left the potential's cell as it was.", "In our tests the cohesive energies of 22 transition metals missed by 0.4 eV per atom on average, and a compound carries its elements' errors in proportion.", "The states at the Fermi level are averaged over about 0.1 eV.", "A label such as Zn1 counts that element's sites, in the structure's order.", "The formation energy is relative to fcc Sr (ferromagnetic in r²SCAN, unlike the real metal; the moments lower that metal by about 8 meV per Sr atom), fcc Au, hcp Zn and α-Ga.", "Our list of phases has no other structure of this formula, so none was compared."], "structure": {"cell": {"a": 4.479, "b": 4.497, "c": 10.325}, "sites": [["Sr", "2a", 0, 0, 0], ["Au", "2b", 0, 0.5, 0.2522], ["Zn", "2a", 0, 0, 0.6231], ["Zn", "2b", 0, 0.5, 0.7494], ["Ga", "2a", 0, 0, 0.376]], "relaxed_in": "r²SCAN", "before_relaxation": {"source": "a calculated one from the Alexandria database", "space_group": "Imm2", "cell": {"a": 4.519, "b": 4.539, "c": 10.486}, "sites": [["Sr", "2a", 0, 0, 0], ["Au", "2b", 0, 0.5, 0.2523], ["Zn", "2a", 0, 0, 0.6214], ["Zn", "2b", 0, 0.5, 0.7496], ["Ga", "2a", 0, 0, 0.3764]]}}, "values": {"formation_energy_eV_per_atom": -0.44, "energy_above_hull_meV_per_atom": 56, "cohesive_energy_eV_per_atom": 2.64, "band_gap_eV": 0.0, "states_at_fermi_level_per_eV_per_atom": 0.49, "unenhanced_sommerfeld_coefficient_mJ_per_K2_per_mol_of_atoms": 1.16, "density_g_per_cm3": 7.75, "volume_Å3_per_atom": 20.8, "magnetic_order": "none", "formation_energy_with_spin_orbit_eV_per_atom": -0.449, "band_gap_with_spin_orbit_eV": 0.0, "states_at_fermi_level_with_spin_orbit_per_eV_per_atom": 0.48, "dimensions_of_bonding": 3, "is_polar": true, "nearest_neighbours_Å": {"Zn–Ga": 2.55, "Au–Ga": 2.59, "Sr–Au": 3.4}, "neighbours": {"Sr": "4 Au (2 at 3.40 and 2 at 3.44 Å), 8 Zn (2 at 3.41, 4 at 3.42 and 2 at 3.43 Å) and 4 Ga at 3.42 Å", "Au": "2 Ga at 2.59 Å, 6 Zn (2 at 2.61 and 4 at 3.17 Å) and 4 Sr (2 at 3.40 and 2 at 3.44 Å)", "Zn1": "1 Ga at 2.55 Å, 2 Zn at 2.60 Å, 2 Au at 2.61 Å and 4 Sr at 3.42 Å", "Zn2": "2 Ga at 2.59 Å, 2 Zn at 2.60 Å, 4 Au at 3.17 Å and 4 Sr (2 at 3.41 and 2 at 3.43 Å) [distorted cuboctahedron]", "Ga": "3 Zn (1 at 2.55 and 2 at 2.59 Å), 2 Au at 2.59 Å and 4 Sr at 3.42 Å"}, "lowest_mixture_of_other_formulas": [{"formula": "Sr4Zn51", "space_group": "R-3", "share_of_atoms": 0.373, "formation_energy_eV_per_atom": -0.219, "structure_is_from": "the Materials Project"}, {"formula": "SrAuGa", "space_group": "Imm2", "share_of_atoms": 0.356, "formation_energy_eV_per_atom": -0.726, "structure_is_from": "OQMD"}, {"formula": "SrAuGa3", "space_group": "Cmcm", "share_of_atoms": 0.136, "formation_energy_eV_per_atom": -0.593, "structure_is_by_analogy": true}, {"formula": "SrAu2Zn2", "space_group": "I4/mmm", "share_of_atoms": 0.136, "formation_energy_eV_per_atom": -0.558, "structure_is_from": "OQMD"}], "energy_above_that_mixture_meV_per_atom": 56}, "notes_on_the_results": {"notes": ["No lower state came from starting with parallel spins."]}, "run_times": {"relaxation_and_ground_state": ["The learned potential PET-MAD, first guess at the structure, which DFT may not use (5 atoms): 9 s on 4 vCPUs (AMD EPYC).", "r²SCAN single point, 5 runs (5 atoms): from 11 s (320 k-points, light settings) to 27 s (864 k-points) on 4 vCPUs (Intel Xeon), summing to 90 s.", "r²SCAN relaxation (5 atoms, 432 k-points, 6 steps): 28 s on 4 vCPUs (Intel Xeon).", "r²SCAN single point with band energies (5 atoms, 432 k-points, bands at 348 k-points): 22 s on 4 vCPUs (AMD EPYC).", "r²SCAN single point with density of states (5 atoms, 243 k-points, 1,944-point k-mesh for the density of states): 22 s on 4 vCPUs (Intel Xeon).", "r²SCAN+SOC single point with density of states (5 atoms, 243 k-points, 1,944-point k-mesh for the density of states): 59 s on 16 vCPUs (Intel Xeon).", "Together these used 27 vCPU-minutes."]}}